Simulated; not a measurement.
{"formula": "YVO4", "space_group": "I4_1/amd", "property": "the optical frequencies, with the atoms that move in each", "method": {"name": "lattice dynamics at Γ, starting from the crystal as relaxed in r²SCAN", "program": "our DFT code", "run_in": "r²SCAN", "as_run": ["Our DFT code calculated the vibrations at Γ by perturbation theory in r²SCAN, for the relaxed crystal."], "in_general": "The harmonic frequencies at the zone centre of the primitive cell are calculated in the ground state's own method and magnetic order, for a metal or an insulator. They leave out the longitudinal shift, anharmonicity and the rest of the zone, so they can't show that a crystal is stable. Against 15 or more crystals' measurements, r²SCAN's and HSE06's highest frequency was typically 2 or 3% off, more if soft. Our DFT code gives the force constants, or VASP the forces on displaced atoms, from which our own scripts take them. The scripts impose the crystal's symmetry and the acoustic sum rule, and find the modes."}, "notes": ["Our DFT code calculated the vibrations at Γ by perturbation theory in r²SCAN, for the relaxed crystal."], "values": {"lowest_optical_vibration_at_Γ_in_cm⁻¹": 92, "highest_vibration_at_Γ_without_the_longitudinal_shift_in_cm⁻¹": 914}, "structure": {"origin_choice": 2, "cell": {"a": 7.129, "c": 6.284}, "sites": [["Y", "4a", 0, 0.75, 0.125], ["V", "4b", 0, 0.25, 0.375], ["O", "16h", 0, 0.066, 0.2014]], "relaxed_in": "r²SCAN", "starting_structure": "a measured one from the Crystallography Open Database"}, "notes_on_the_results": {"notes": ["Optical vibrations at Γ in cm⁻¹, each with the element that has the largest share of its kinetic energy: 92 (100% O), 138 (×2, 44% Y), 159 (86% Y), 164 (×2, 72% O), 180 (100% O), 197 (×2, 39% O), 232 (52% Y), 257 (×2, 45% O), 262 (×2, 83% O), 265 (49% O), 266 (100% O), 312 (×2, 80% O), 349 (100% O), 382 (100% O), 390 (×2, 87% O), 453 (65% O), 455 (100% O), 489 (79% O), 793 (×2, 68% O), 822 (61% O), 830 (67% O), 849 (×2, 70% O), 898 (100% O), 914 (100% O). In a polar crystal these are the transverse frequencies.", "Each element's frequency in cm⁻¹, if one of its atoms moved in every primitive cell, all in step, with the other atoms held, as a root mean square over sites and directions: Y 184, V 516 and O 501. The root mean square of all the frequencies at Γ, with the three acoustic ones as zero, is 466 cm⁻¹."]}, "run_times": {"this_calculation": ["Our DFT code, r²SCAN DFPT Γ-point phonons with their ground state (12 atoms, 4×4×4 k-mesh): 53 s on 16 vCPUs (AMD EPYC)."]}}